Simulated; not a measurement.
{"formula": "Y2ZnSnGe", "space_group": "Pmmn", "property": "band gap", "method": {"name": "HSE06, without phonons or spin–orbit coupling", "program": "dft", "known_error": "In our tests HSE06 closed several narrow gaps, of up to 0.3 eV, and an optical one of 0.75 eV. A zero can also be false where the real crystal has a lower symmetry."}, "values": {"band_gap_eV": 0.0, "band_gap_with_spin_orbit_eV": null}, "structure": {"origin_choice": 2, "cell": {"a": 4.385, "b": 7.359, "c": 7.559}, "sites": [["Y", "4e", 0.25, 0.5052, 0.2189], ["Zn", "2a", 0.25, 0.25, 0.5944], ["Sn", "2b", 0.25, 0.75, 0.5982], ["Ge", "2a", 0.25, 0.25, 0.9183]], "relaxed_in": "r²SCAN", "starting_structure": "a calculated one from the Alexandria database"}, "ground_state": {"method": "r²SCAN", "program": "dft", "energy_above_hull_meV_per_atom": 64, "band_gap_eV": 0.0, "band_gap_with_spin_orbit_eV": 0.0, "magnetic_order": "none"}, "notes_on_the_results": {"notes": ["HSE06 with spin–orbit coupling wasn't run, since so plain a metal would have no gap with it either."]}, "run_times": {"this_property": ["HSE06 single point with band energies (10 atoms, 72 k-points, bands at 7 k-points): 34 s on 16 vCPUs (AMD EPYC)."]}}